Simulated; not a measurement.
{"formula": "Na2MgHfTe4", "space_group": "P2/m", "property": "effective masses", "method": {"name": "r²SCAN+rVV10 without spin–orbit coupling or phonons, as the bare bands' conductivity masses, averaged over each edge's carriers at 300 K", "program": "The DFT code and BoltzTraP2 26.3.1", "known_error": "In our tests against HSE06 with spin–orbit coupling, r²SCAN's mean masses were 8% off for the electrons of 12 semiconductors and 13% off for the holes of nine, which were mostly too light."}, "notes": ["A carrier's mass is the harmonic mean over directions.", "The distance to the next band is the least at one k-point, among the states within 0.1 eV of the edge.", "Spin–orbit coupling on its heavy atoms can change the masses markedly.", "Coordinates of k are in the reciprocal axes of the conventional cell.", "The remaining notes are on the crystal's structure and ground state.", "The ground state's two gaps alone don't show whether spin–orbit coupling has inverted the bands.", "Without spin–orbit coupling, a narrow gap in r²SCAN+rVV10 of a compound of Sb, Te, Hg or Tl can be too wide as well as too narrow.", "With spin–orbit coupling a gap in r²SCAN+rVV10 is usually too narrow, unless the bands are inverted, so it needn't be nearer the real one than the gap without."], "structure": {"cell": {"a": 7.329, "b": 4.193, "c": 7.767, "beta": 108.12}, "sites": [["Na", "1a", 0, 0, 0], ["Na", "1e", 0.5, 0.5, 0], ["Mg", "1f", 0, 0.5, 0.5], ["Hf", "1g", 0.5, 0, 0.5], ["Te", "2m", 0.2454, 0, 0.7193], ["Te", "2n", 0.2661, 0.5, 0.2763]], "relaxed_in": "r²SCAN+rVV10", "starting_structure": "a calculated one from the Alexandria database"}, "values": {"electron_mass_mₑ": 0.41, "electron_masses_by_direction_mₑ": {"along b": 0.16, "along [101]": 0.93, "at 3° from [10−1]": 35}, "electron_density_of_states_mass_mₑ": 1.4, "effective_density_of_conduction_states_at_300_K_per_cm3": 4.3e+19, "conduction_bottom_at": "zone-boundary point k = (0.5, 0, −0.5)", "distance_to_the_next_conduction_band_eV": 1.08, "hole_mass_mₑ": 0.48, "hole_masses_by_direction_mₑ": {"along b": 0.22, "at 4° from a": 0.79, "at 4° from the normal to the ab plane": 3.5}, "hole_density_of_states_mass_mₑ": 1.1, "effective_density_of_valence_states_at_300_K_per_cm3": 2.9e+19, "valence_top_at": "Γ", "distance_to_the_next_valence_band_eV": 0.0}, "ground_state": {"method": "r²SCAN+rVV10", "program": "dft", "energy_above_hull_meV_per_atom": 13, "magnetic_order": "none"}, "notes_on_the_results": {"notes": ["The conduction band comes within 0.02 eV of its bottom at Γ too.", "The interpolation failed our checks on a uniform k-mesh of 240 points, so these masses are from one of 616, with any finer points near the band edges."]}, "run_times": {"this_property": ["r²SCAN+rVV10 single point with band energies, 11 runs (8 atoms, 96 k-points): from 4 s (bands at 72 k-points) to 18 s (bands at 241 k-points) on 16 vCPUs, summing to 2.0 min.", "BoltzTraP2, band interpolation and Boltzmann transport (8 atoms, 4 bands, 576 irreducible k-points): 5 s on 4 vCPUs (AMD EPYC).", "BoltzTraP2, band interpolation and Boltzmann transport (8 atoms, 4 bands, 1,833 irreducible k-points): 2.9 min on 32 vCPUs (Intel Xeon).", "Together these used 2.1 vCPU-hours."]}}